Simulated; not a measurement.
{"formula": "BiSb3Te6", "space_group": "R3m", "property": "point defect", "of": {"defect": "Sb vacancy", "site": ["Sb", "3a", 0, 0, 0.6017]}, "method": {"name": "r²SCAN+rVV10 supercell at one k-point, searched from several starting structures in PBEsol, corrected for its size, and set against HSE06's band edges", "program": "VASP 6.6.1, with our DFT code for the band edges and the permittivity, and pydefect 0.10.1 for the correction", "known_error": "This sort of defect wasn't checked systematically, but donors' levels deeper than 0.1 eV were 0.4 eV from measured ones on average, and anion vacancies' 0.6 eV; formation energies were 0.5 eV off for Schottky and Frenkel pairs, nearly all in halides, and a like calculation of neutral oxygen vacancies was 0.8 eV off."}, "notes": ["At a charge of −1 or above, the vacancy's holes can bond the anions around it in many ways. So further starting structures brought those anions together, or moved one towards the empty site. The most promising new structures, if any, were also relaxed in r²SCAN+rVV10, and count where it finds them clearly lower. A still lower one isn't ruled out.", "Only the nearest neighbours are listed, so longer bonds may be left out.", "The remaining notes are on the crystal's structure and ground state.", "The ground state's two gaps alone don't show whether spin–orbit coupling has inverted the bands.", "Without spin–orbit coupling, the gap in r²SCAN+rVV10 of a compound of Pb, Bi or Po can be far wider than the real one, as it is in PbTe and Bi₂Te₃.", "With spin–orbit coupling a gap in r²SCAN+rVV10 is usually too narrow, unless the bands are inverted, so it needn't be nearer the real one than the gap without."], "structure": {"cell": {"a": 4.31, "c": 62.267}, "sites": [["Bi", "3a", 0, 0, 0], ["Sb", "3a", 0, 0, 0.1034], ["Sb", "3a", 0, 0, 0.4999], ["Sb", "3a", 0, 0, 0.6017], ["Te", "3a", 0, 0, 0.1937], ["Te", "3a", 0, 0, 0.2999], ["Te", "3a", 0, 0, 0.4097], ["Te", "3a", 0, 0, 0.6949], ["Te", "3a", 0, 0, 0.8017], ["Te", "3a", 0, 0, 0.9081]], "relaxed_in": "r²SCAN+rVV10", "starting_structure": "a calculated one from the Materials Project"}, "values": {"host_band_gap_eV": 0.54, "stable_charges": [0, -1, -2, -3], "transition_levels": [{"charges": "0/-1", "above_valence_band_eV": 0.0, "below_conduction_band_eV": 0.54, "kind": "shallow acceptor"}, {"charges": "-1/-2", "above_valence_band_eV": 0.0, "below_conduction_band_eV": 0.53, "kind": "shallow acceptor"}, {"charges": "-2/-3", "above_valence_band_eV": 0.01, "below_conduction_band_eV": 0.53, "kind": "shallow acceptor"}], "formation_energy_with_fermi_level_at_valence_band_top_eV": {"+1": 1.17, "0": 0.64, "-1": 0.64, "-2": 0.64, "-3": 0.65}, "formation_energy_with_fermi_level_in_mid_gap_eV": -0.15, "growth_for_these_energies": {"favours_the_defect": "most", "chemical_potentials_from_elements_at_0_K_eV": {"Sb": -0.33}, "in_equilibrium_with": ["elemental Te", "solid Bi₂Te₃ from the Materials Project"]}, "opposite_growth": {"chemical_potentials_from_elements_at_0_K_eV": {"Sb": 0.0}, "in_equilibrium_with": ["elemental Sb"], "adds_to_formation_energy_eV": 0.33}}, "ground_state": {"method": "r²SCAN+rVV10", "program": "our DFT code", "energy_above_hull_meV_per_atom": 0, "magnetic_order": "none"}, "notes_on_the_results": {"notes": ["Charges from +1 to −3 were calculated, in a supercell of 70 atoms whose images lie 11.4 Å apart. There, at one mean-value k-point, away from Γ, VASP relaxed 26 defect structures with PBEsol, and then, with r²SCAN+rVV10, the best at each charge that the defect held. A relaxation stops, often at its first step in the second functional, once it is predicted to gain under 4 meV more in the first or 8 meV in the second, and that gain is counted. One that runs out of steps may have up to 50 meV left. The size correction (after Kumagai and Oba) uses a static permittivity taken as 25 to 195 by axis. In our DFT code's perturbation theory with r²SCAN a polar vibration is too near zero in frequency to fix the permittivity, and that vibration is taken as real and very soft. That functional gives this crystal a direct gap of only 0.40 eV, so the permittivity is a rough one, from a coarse k-mesh that avoids the points of high symmetry. Of three sites it is on the one that is lowest at a charge of −3, by 0.03 and 0.05 eV in PBEsol. Its other charges were started only there, and on another site its levels may differ.", "Aligned by the mean electrostatic potential, HSE06's valence-band top lies 0.12 eV below r²SCAN+rVV10's, and its conduction-band bottom 0.04 eV above r²SCAN+rVV10's, whose gap is 0.37 eV with the supercell's settings. These values leave out spin–orbit coupling, which narrows the ground state's gap by 0.32 eV. Unless it is said below, a deep level stays put while those edges move, so its depth changes by that edge's shift.", "The level (0/−1) is shallow: no deeper state of its hole was found by a search that began in PBEsol, and a hydrogen-like model with a calculated band mass of 0.17 free-electron masses binds it by under 0.01 eV. The level (−1/−2) is shallow: no deeper state of its hole was found by a search that began in PBEsol, and a hydrogen-like model with a calculated band mass of 0.17 free-electron masses binds it by under 0.01 eV. The level (−2/−3) is shallow: no deeper state of its hole was found by a search that began in PBEsol, and a hydrogen-like model with a calculated band mass of 0.17 free-electron masses binds it by under 0.01 eV. No positive state was found to be stable in the gap (though the crossing (+1/−3) lies only 0.13 eV inside the valence band).", "At a charge of −3, its 6 nearest Te (at first 3.00 to 3.17 Å away) move about 0.05 Å inwards.", "At a charge of +1 it or the atoms near it can rearrange, but the best such structure that was found misses being stable by 0.54 eV where it comes nearest: one Te atom nearby moves 2.6 Å, into the empty site, and then has 4 Te at 2.91 to 3.24 Å.", "With the Fermi level less than 0.32 eV below the conduction-band bottom its energy is below zero, so it would form until it had pushed the Fermi level back."]}, "run_times": {"this_property": ["Our DFT code, r²SCAN single point, 2 runs (10 atoms): 10 s (49 k-points) and 19 s (169 k-points) on 4 vCPUs (AMD EPYC).", "Our DFT code, r²SCAN single point with band energies, 3 runs (10 atoms): from 10 s (64 k-points, bands at 4 k-points) to 29 s (100 k-points, bands at 48 k-points) on 4 vCPUs, summing to 51 s.", "Our DFT code, HSE06 single point with band energies (10 atoms, 49 k-points, bands at 3 k-points): 89 s on 16 vCPUs (AMD EPYC).", "Our DFT code, r²SCAN DFPT permittivity and Born charges with their ground state (10 atoms, 25 k-points): 1.9 min on 16 vCPUs (AMD EPYC).", "Our DFT code, r²SCAN DFPT Γ-point phonons with their ground state (10 atoms, 25 k-points): 33 min on 4 vCPUs (AMD EPYC 9R45).", "pydefect, finite-size charge corrections, 28 runs: 2 to 5 s each on 4 vCPUs, summing to 84 s.", "Its runs, timed or not, include those on the perfect crystal, and any on an element, but not those behind its hull of competing phases."]}}